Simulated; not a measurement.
{"formula": "BeS", "space_group": "F-43m", "property": "point defect", "of": {"defect": "Cu on Be's site"}, "method": {"name": "HSE06 supercell at one k-point, with the atoms held where r²SCAN left them after a search in PBEsol, and corrected for its size", "program": "VASP 6.6.1, with our DFT code for the band gap and the permittivities, and pydefect 0.10.1 for the correction", "known_error": "Only two deep acceptors' levels were checked, which were 0.06 and 0.13 eV deeper than measured; it binds localised holes less deeply than our study in r²SCAN, by up to 2 eV in the widest gaps."}, "notes": ["Where Cu has a partly filled d or f shell, its levels are less sure, since its structures and spins are r²SCAN's, and a hybrid too can misplace such a shell.", "Only the nearest neighbours are listed, so longer bonds may be left out.", "The remaining notes are on the crystal's structure and ground state.", "The gap in r²SCAN is typically 20 to 30% too narrow, by our tests."], "caution": "Some of these results are doubtful; see the notes after them.", "structure": {"cell": {"a": 4.869}, "sites": [["Be", "4a", 0, 0, 0], ["S", "4c", 0.25, 0.25, 0.25]], "relaxed_in": "r²SCAN", "starting_structure": "a measured one from the Crystallography Open Database"}, "values": {"host_band_gap_eV": 4.09, "stable_charges": [0, -1], "further_charges_may_be_stable": true, "transition_levels": [{"charges": "0/-1", "above_valence_band_eV": 1.51, "below_conduction_band_eV": 2.58}]}, "ground_state": {"method": "r²SCAN", "program": "our DFT code", "energy_above_hull_meV_per_atom": 0, "magnetic_order": "none"}, "notes_on_the_results": {"notes": ["Charges from +3 to −3 were calculated, in a supercell of 54 atoms whose images lie 10.3 Å apart. There, at one mean-value k-point, away from Γ, VASP relaxed 21 defect structures with PBEsol, and then, with r²SCAN, the best at each charge that the defect held. A relaxation stops, often at its first step in the second functional, once it is predicted to gain under 4 meV more in the first or 8 meV in the second, and that gain is counted. One that runs out of steps may have up to 50 meV left. The size correction (after Kumagai and Oba) uses a static permittivity of 7.1.", "VASP then ran HSE06 on three of the defect's structures and on the perfect cell, with the atoms held. Those are the states that were stable in r²SCAN or might become so, and the hybrid hasn't tested any other charge. The valence-band top is the perfect cell's highest level, moved by r²SCAN's step from its k-point to the true top, and the gap of 4.1 eV is HSE06's by our DFT code.", "As the Fermi level rises through the gap, the defect's charge goes from 0 to −1. (0/−1) lies 1.51 eV above the valence-band top and 2.58 eV below the conduction-band bottom. No positive state was found to be stable in the gap (but no starting structure put a second hole into the first one's distortion).", "Counting from the valence-band top, the study from r²SCAN's energies, in the same gap, has (0/−1) at 2.07 eV. That study's energy at a charge of 0 isn't plain r²SCAN's, whose self-interaction tends to spread a carrier. The trapped hole's energy is taken from its orbital, as calculated in the same structure without that carrier.", "At a charge of −1, it has 4 S at 2.22 Å, where Be had 4 S at 2.11 Å. At a charge of 0, with one unpaired electron and 54% of the atoms' spin on one Cu, it has 4 S at 2.23 Å, where Be had 4 S at 2.11 Å.", "With self-interaction taken out, the study in r²SCAN traps a hole 2.07 eV from the valence-band top, at a charge of 0. Methods can differ by half an eV or more on such a carrier, even on one structure.", "HSE06 often makes so wide a gap too narrow, by a few tenths of an eV or, in the widest, by over 2 eV, so levels may lie further from one edge or both than is given, and one just inside the true gap may be missed."]}, "run_times": {"this_property": ["Our DFT code, r²SCAN single point (2 atoms, 7×7×7 k-mesh): 1 s on 4 vCPUs (Intel Xeon).", "Our DFT code, HSE06 single point with band energies (2 atoms, 6×6×6 k-mesh, bands at 2 k-points): 3 s on 16 vCPUs (AMD EPYC).", "Our DFT code, r²SCAN single point with band energies (2 atoms, 9×9×9 k-mesh, bands at 4 k-points): 2 s on 4 vCPUs (AMD EPYC).", "Our DFT code, r²SCAN DFPT Γ-point phonons, permittivity and Born charges with their ground state (2 atoms, 7×7×7 k-mesh, 8×8×8 k-mesh for the field's response in a reduced basis): 19 s on 4 vCPUs (AMD EPYC).", "pydefect, finite-size charge corrections, 31 runs: 2 to 3 s each on 4 vCPUs (AMD EPYC), summing to 78 s.", "Its runs, timed or not, include those on the perfect crystal, and the semilocal search for the defect's structures."]}}